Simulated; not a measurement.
{"material": "amorphous Hf₅₀La₃₉Si₁₁ oxynitride with 26% N", "nominal_atomic_percent": {"Hf": 19.25, "La": 15.02, "N": 15.99, "O": 45.51, "Si": 4.24}, "how_its_cells_were_made": "The learned potential PET-MAD-S 1.6 cooled 6 melts of about 100 atoms (starting temperature 4200 to 4500 K) at 97 to 280 K/ps, with its pressure corrected to DFT's, to 45% of their starting temperature, and then to 300 K in a few ps. VASP, in r²SCAN+rVV10 without spin, then relaxed each glass's atoms and volume at 0 K. Springs kept the hot anions from pairing. So fast a quench leaves more disorder than a real glass has, and the composition may really crystallise or unmix.", "cell": "Number 1 of 6. One cell's values scatter about the glass's.", "atoms_in_the_cell": {"Hf": 19, "La": 16, "N": 16, "O": 46, "Si": 4}, "structure": {"method": "A learned potential's quench, last relaxed in r²SCAN+rVV10 by our DFT code.", "cubic_cell_side_angstrom": 11.484, "positions_angstrom": {"Hf": [[1.04, 6.71, 8.88], [11.43, 2.07, 1.11], [1.86, 6.89, 3.28], [6.77, 8.35, 5.19], [3.93, 9.38, 4.22], [5.31, 6.04, 3.62], [10.81, 7.83, 1.41], [10.88, 1.09, 4.89], [6.76, 2.44, 2.89], [10.32, 9.49, 4.28], [9.48, 6.95, 9.58], [5.46, 3.76, 5.65], [1.18, 5.21, 11.38], [4.6, 6.09, 0.57], [3.8, 4.29, 9.57], [8.82, 10.97, 1.86], [5.3, 10.41, 6.99], [2.45, 8.5, 0.43], [7.52, 0.18, 4.97]], "La": [[6.23, 1.91, 8.43], [9.58, 0.99, 10.03], [2.91, 1.0, 5.85], [6.45, 6.29, 8.2], [2.7, 5.55, 6.19], [1.32, 9.19, 6.7], [10.55, 4.27, 3.33], [10.07, 6.41, 5.82], [8.91, 9.56, 7.66], [1.36, 10.94, 2.28], [2.96, 0.63, 9.98], [7.71, 7.59, 2.06], [5.19, 10.52, 1.35], [11.28, 3.67, 8.36], [3.06, 3.28, 2.33], [8.54, 4.31, 0.16]], "N": [[0.02, 2.09, 3.24], [3.57, 5.72, 2.68], [10.26, 0.42, 0.82], [0.44, 10.74, 4.61], [7.37, 9.75, 0.76], [0.58, 1.74, 6.57], [10.99, 5.81, 10.31], [5.6, 8.13, 3.48], [5.22, 5.87, 5.64], [5.26, 2.36, 1.51], [4.48, 2.53, 10.18], [1.8, 4.58, 9.34], [8.91, 1.65, 5.54], [9.56, 9.15, 2.37], [4.42, 0.68, 7.7], [5.76, 10.28, 5.03]], "O": [[10.56, 11.21, 7.85], [0.39, 5.69, 7.22], [10.62, 8.6, 6.07], [8.36, 9.66, 5.29], [6.16, 1.83, 4.82], [11.06, 8.08, 8.71], [8.73, 7.01, 7.58], [6.13, 4.17, 3.75], [6.3, 5.77, 1.5], [8.66, 10.41, 9.91], [10.4, 3.01, 11.07], [0.69, 4.06, 1.48], [1.75, 11.17, 7.94], [3.56, 3.26, 5.09], [3.47, 11.16, 3.37], [2.69, 7.74, 4.92], [0.98, 5.42, 4.35], [2.49, 7.38, 7.7], [0.46, 1.44, 9.31], [0.58, 9.25, 0.7], [7.13, 11.37, 7.16], [8.11, 5.46, 9.71], [8.11, 7.03, 4.39], [8.52, 3.2, 2.28], [3.21, 4.6, 0.22], [3.04, 10.36, 0.06], [4.68, 4.09, 7.72], [9.41, 11.35, 3.83], [7.14, 0.38, 2.79], [3.42, 10.05, 6.07], [4.47, 8.03, 0.57], [5.39, 0.36, 11.03], [9.78, 4.1, 6.13], [9.06, 2.53, 8.18], [1.18, 6.76, 1.32], [1.82, 1.47, 0.85], [7.14, 2.33, 10.83], [9.33, 8.13, 11.31], [2.22, 7.03, 10.55], [2.68, 8.77, 2.49], [9.69, 6.05, 1.76], [5.08, 5.76, 10.11], [7.21, 3.58, 6.77], [6.19, 8.51, 7.15], [7.51, 8.19, 9.68], [11.48, 7.87, 3.44]], "Si": [[5.59, 1.97, 11.37], [8.74, 2.93, 6.61], [0.42, 0.64, 7.86], [8.08, 9.2, 10.82]]}}, "density": {"method": "The volume that VASP's r²SCAN+rVV10 gave after the learned potential's quench.", "known_error": "It was 4% from the measured density (root mean square) in 45 oxide glasses and dense films.", "g_per_cm3": 7.33}, "thermal_conductivity": {"method": "Calculated by the harmonic theory of Allen and Feldman, in r²SCAN+rVV10 without spin, by our plane-wave PAW DFT code. That relaxed the cell's atoms again at its volume, to 0.003 eV/Å, and found its force constants by perturbation theory, at 500 eV and Γ. They were interpolated to 4×4×4 wavevectors, with the long-ranged forces of the Born charges. A mode's diffusivity sums its couplings to the others by the heat flux, and we gave that sum's delta function a Gaussian's standard deviation of 0.96 meV, which is four spacings of the lower half of the modes. The modes have Bose–Einstein statistics, and the structure is frozen at every temperature. Anharmonicity, the long free paths of sound waves, any electrons' heat and a film's interfaces are left out.", "known_error": "It usually reads low, and it failed its check on films. For about 55 bulk oxide glasses at room temperature, it gave a median 0.8 of the measured value, and 0.65 to 1.1 for eight in ten. About a quarter of those were measured as diffusivities, which we multiplied by our own heat capacities. For 19 oxide and nitride films the median was 0.8 too, but that range was 0.5 to 1.6, and it predicted the changes between one laboratory's films no better than assuming none. In–Zn and In–Ga–Zn oxides read 0.45 to 0.75, and no oxide of Hf or Zr could be checked. Other temperatures are nearly unchecked, and the cold values can be much lower still, as Si₃N₄'s was at 100 K.", "at_300_k_w_per_m_k": 0.654, "along_x_y_and_z_at_300_k_w_per_m_k": [0.644, 0.642, 0.676], "by_temperature_w_per_m_k": {"100 K": 0.362, "150 K": 0.475, "200 K": 0.557, "250 K": 0.614, "300 K": 0.654, "400 K": 0.703, "500 K": 0.729, "600 K": 0.745}}, "dielectric_response": {"method": "Perturbation theory in r²SCAN+rVV10 by our DFT code, on a shifted 2×2×2 mesh, with the ions' part from the harmonic modes at Γ. One soft mode can dominate that part in a cell.", "known_error": "These weren't themselves checked against measurements. In 356 oxide cells both constants were a median 2% above those of a method in VASP, whose static constant erred by about 25% against measured oxides. That one was 1.6 to 1.8 times too high for five of nine films with much La or Zr, and only 0.4 to 0.6 of the four highest measured constants, those of Nb₂O₅, SrTa₂O₆, LaLuO₃ and a bismuth borate.", "electronic_dielectric_constant": 4.64, "static_dielectric_constant": 21.9, "mean_born_charges_e": {"Hf": 4.43, "La": 4.19, "N": -3.03, "O": -2.52, "Si": 3.25}}, "notes_on_the_results": {"remarks": ["1 of the 6 melts showed Bragg peaks at first, and ended amorphous only when cooled again, faster."]}, "run_times": ["r²SCAN+rVV10 relaxation, perturbation theory with a field and Allen–Feldman sums in our DFT code (101 atoms): 1,036 s on 16 vCPUs (AMD EPYC)."]}